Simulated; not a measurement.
{"material": "MoRh₃ on 6H-SiC(000-1)", "family": "contacts to silicon carbide", "design": {"semiconductor": "6H-SiC", "face": "(000-1)", "contact": "MoRh3"}, "name": "MoRh₃ on 6H-SiC(000-1)", "semiconductor": "6H-SiC", "semiconductor_face": "(000-1)", "contact": "MoRh3", "contact_structure": "relaxed from COD 1523677", "contact_space_group": "P6_3/mmc", "spin": "none, so any magnetic order is left out", "terminating_element": null, "segregated_element": null, "method": "Periodic cells of alternating semiconductor and contact, each with two interfaces and its own orientation of the contact, which takes the strain. The learned potential PET-MAD chose each cell's endings and arrangement. Our DFT code then relaxed all but the semiconductor's middle in r²SCAN (PAW, 480 eV). A barrier joins r²SCAN's Fermi level to the bulk's HSE06 band edges through the electrostatic potential in that middle, with spin–orbit coupling in the valence edge. It is the named face's, and the interface energy is the mean of that face's and the opposite one's. The interface energy is against the bulk semiconductor and the strained contact, whose strain energy is the learned potential's, at the chemical potentials given, which are in the middle of any range that is left free, and against the pure element for any added atoms. That with no reservoir has each cell at the potentials that favour it least, of those that the two crystals allow. A relaxation has settled once its forces are under 0.12 eV/Å and the next step promises under 0.03 eV, or once they are under 0.35 eV/Å and two steps have gained under 0.03 eV.", "check_against_measurements": {"summary": "This method failed its comparison with measurements on such contacts. Against 8 published barriers of cleanly laid or reacted contacts on bare 6H-SiC, it was 0.39 eV off (root mean square), and 0.18 eV too high on average. Seven more, on oxygen-covered 3C-SiC, were 0.71 eV too low. Over all 15, the difference between two contacts was 0.51 eV off, which is worse than the 0.41 eV of predicting none, and had the right sign in only 12 of 23 pairs that differ by 0.2 eV or more. Most compounds, and interface energies, are unchecked. The calculated gaps are 0.11 to 0.14 eV under the measured ones in Hara's thesis (Kyoto University). So these values are this method's, and aren't known to be a real contact's.", "properties": {}}, "notes": ["on this polar face the barrier is rough, as the potential's slope in the semiconductor's middle is followed in a straight line to the face", "every interface is clean and at 0 K; the search lets the outer 3 to 4 Å of each crystal mix, which for a reactive metal can take up most or all of the contact, as that may be only 11 Å thick", "the search is short and can miss the lowest arrangement, and the barriers have no image lowering or band bending", "the k-mesh is shifted to leave out the zone's centre, so states at a band's very edge aren't sampled; a negative barrier means that the Fermi level lies in the band, and its size is rough", "VASP supplied the band edges' small steps from the k-mesh to the true extrema, and the spin–orbit shift", "the search could add or remove outer atoms, so the element that meets the contact needn't be the one that usually ends this face"], "caution": "Some of these results are doubtful; see the notes after them.", "electron_barrier_eV": 2.03, "hole_barrier_eV": 0.88, "hse06_band_gap_eV": 2.91, "interface_energy_J_per_m2": 0.29, "interface_energy_with_no_reservoir_J_per_m2": 1.15, "values_are": "means over the cells", "cells_without_a_result": 0, "barrier_standard_error_eV": 0.27, "barrier_standard_error_is": "from the 0.27 eV by which such a contact's cells usually scatter", "chemical_potentials_against_the_elements_eV": {"Si": -0.36, "C": -0.36, "Mo": -0.52, "Rh": -0.17}, "cells": [{"contact_face": "(0001)", "contact_strains_percent": [-2.4, -2.4], "area_angstrom2": 24.6, "formula": "C24Mo4Rh19Si28", "electron_barrier_eV": 2.03, "hole_barrier_eV": 0.88, "interface_energy_J_per_m2": 0.29, "rough_electron_barrier_at_the_opposite_face_eV": 1.63, "k_mesh": [6, 6, 1], "largest_force_eV_per_angstrom": 0.174, "relaxation_settled": true, "thickest_mixed_layer_angstrom": 2.1, "contact_atoms": 23, "contact_atoms_over_3.6_angstrom_from_the_semiconductors": 9, "structure_from_the_learned_potential": {"lattice_angstrom": [[4.615, 2.664, 0.0], [-4.615, 2.664, 0.0], [0.937, 0.704, 35.581]], "species": ["Mo", "Rh", "Rh", "Rh", "Si", "Rh", "Rh", "Rh", "Si", "Si", "Si", "C", "C", "C", "Si", "Si", "Si", "C", "C", "C", "Si", "Si", "Si", "C", "C", "C", "Si", "Si", "Si", "C", "C", "C", "Si", "Si", "Si", "C", "C", "C", "Si", "Si", "Si", "C", "C", "C", "Si", "Si", "Si", "C", "C", "C", "Si", "Si", "Si", "C", "C", "C", "Si", "Si", "Rh", "Rh", "Rh", "Rh", "Si", "Rh", "Rh", "Rh", "Mo", "Rh", "Mo", "Rh", "Rh", "Rh", "Mo", "Rh", "Rh"], "cartesian_positions_angstrom": [[-0.702, 4.734, -15.118], [-3.091, 3.391, -15.042], [-0.772, 2.094, -15.048], [1.566, 3.379, -15.018], [-1.57, 0.934, -12.982], [-1.586, 3.867, -12.796], [-3.598, 2.067, -12.716], [0.483, 2.048, -12.653], [-1.53, 4.416, -10.444], [1.501, 4.458, -10.422], [0.028, 1.794, -10.403], [3.073, 3.554, -9.822], [-3.068, 3.557, -9.734], [-0.004, 3.557, -9.727], [3.075, 3.554, -7.905], [-3.072, 3.555, -7.864], [-0.001, 3.556, -7.861], [1.545, 2.67, -7.245], [4.609, 2.672, -7.246], [-1.538, 2.658, -7.244], [-1.538, 2.661, -5.355], [-0.002, 0.004, -5.356], [1.543, 2.668, -5.356], [1.539, 0.89, -4.719], [-1.537, 0.888, -4.713], [0.0, 3.553, -4.719], [1.538, 0.888, -2.831], [-1.538, 0.888, -2.831], [0.0, 3.553, -2.831], [0.0, 1.776, -2.204], [1.538, 4.441, -2.204], [-1.538, 4.441, -2.204], [0.0, 1.776, -0.317], [1.538, 4.441, -0.317], [-1.538, 4.441, -0.317], [-1.538, 2.664, 0.307], [0.0, 0.0, 0.307], [1.538, 2.664, 0.307], [-1.538, 2.664, 2.2], [0.0, 0.0, 2.2], [1.538, 2.664, 2.2], [0.0, 1.776, 2.831], [1.538, 4.441, 2.831], [-1.538, 4.441, 2.831], [0.003, 1.774, 4.724], [1.538, 4.44, 4.724], [-1.536, 4.44, 4.726], [1.544, 0.888, 5.356], [-1.541, 0.892, 5.34], [0.002, 3.544, 5.345], [-1.512, 0.876, 7.241], [-3.095, 3.535, 7.266], [0.0, 3.577, 7.249], [-0.001, -0.001, 7.818], [1.538, 2.666, 7.852], [-1.535, 2.656, 7.874], [1.811, 2.725, 9.7], [-1.373, 2.831, 9.743], [-0.413, 5.056, 9.89], [0.173, 2.594, 11.457], [-2.281, 1.474, 11.468], [-2.077, 4.099, 11.732], [0.248, 0.164, 12.056], [0.929, 4.1, 13.866], [3.232, 2.843, 13.885], [0.964, 1.492, 13.918], [-1.356, 2.782, 13.931], [-2.133, 1.46, 16.109], [0.178, 0.129, 16.09], [0.175, 2.797, 16.112], [2.495, 1.463, 16.11], [0.952, 4.125, 18.31], [-1.37, 2.79, 18.355], [0.954, 1.476, 18.308], [3.254, 2.79, 18.33]]}, "structure_relaxed_in_r2scan": {"lattice_angstrom": [[4.615, 2.664, 0.0], [-4.615, 2.664, 0.0], [0.953, 0.619, 35.553]], "species": ["Mo", "Rh", "Rh", "Rh", "Si", "Rh", "Rh", "Rh", "Si", "Si", "Si", "C", "C", "C", "Si", "Si", "Si", "C", "C", "C", "Si", "Si", "Si", "C", "C", "C", "Si", "Si", "Si", "C", "C", "C", "Si", "Si", "Si", "C", "C", "C", "Si", "Si", "Si", "C", "C", "C", "Si", "Si", "Si", "C", "C", "C", "Si", "Si", "Si", "C", "C", "C", "Si", "Si", "Rh", "Rh", "Rh", "Rh", "Si", "Rh", "Rh", "Rh", "Mo", "Rh", "Mo", "Rh", "Rh", "Rh", "Mo", "Rh", "Rh"], "cartesian_positions_angstrom": [[-0.694, 4.797, -15.086], [-3.09, 3.456, -15.065], [-0.786, 2.161, -15.046], [1.575, 3.459, -15.062], [-1.565, 0.944, -12.952], [-1.585, 3.873, -12.79], [-3.587, 2.084, -12.746], [0.494, 2.059, -12.652], [-1.541, 4.418, -10.426], [1.502, 4.446, -10.429], [0.016, 1.794, -10.405], [3.07, 3.551, -9.819], [-3.079, 3.549, -9.748], [-0.01, 3.557, -9.736], [3.072, 3.549, -7.901], [-3.074, 3.548, -7.864], [-0.002, 3.553, -7.86], [1.541, 2.662, -7.247], [4.609, 2.668, -7.249], [-1.538, 2.655, -7.246], [-1.536, 2.659, -5.351], [-0.005, 0.001, -5.353], [1.544, 2.662, -5.352], [1.538, 0.884, -4.724], [-1.539, 0.888, -4.716], [0.003, 3.552, -4.724], [1.538, 0.888, -2.831], [-1.538, 0.888, -2.831], [0.0, 3.553, -2.831], [0.0, 1.776, -2.204], [1.538, 4.441, -2.204], [-1.538, 4.441, -2.204], [0.0, 1.776, -0.317], [1.538, 4.441, -0.317], [-1.538, 4.441, -0.317], [-1.538, 2.664, 0.307], [0.0, 0.0, 0.307], [1.538, 2.664, 0.307], [-1.538, 2.664, 2.2], [0.0, 0.0, 2.2], [1.538, 2.664, 2.2], [0.0, 1.776, 2.831], [1.538, 4.441, 2.831], [-1.538, 4.441, 2.831], [-0.001, 1.772, 4.721], [1.527, 4.444, 4.72], [-1.543, 4.443, 4.722], [1.542, 0.89, 5.355], [-1.551, 0.898, 5.336], [-0.008, 3.543, 5.34], [-1.514, 0.874, 7.228], [-3.092, 3.547, 7.253], [-0.005, 3.573, 7.234], [0.003, -0.001, 7.805], [1.534, 2.675, 7.854], [-1.543, 2.652, 7.867], [1.769, 2.748, 9.688], [-1.367, 2.803, 9.725], [-0.435, 5.051, 9.878], [0.163, 2.771, 11.5], [-2.132, 1.398, 11.503], [-2.202, 4.045, 11.661], [0.243, 0.173, 12.016], [0.984, 4.11, 13.86], [3.263, 2.773, 13.876], [0.956, 1.483, 13.914], [-1.341, 2.768, 13.838], [-2.102, 1.451, 16.08], [0.195, 0.121, 16.083], [0.191, 2.792, 16.069], [2.509, 1.446, 16.096], [0.972, 4.115, 18.3], [-1.344, 2.779, 18.327], [0.966, 1.458, 18.282], [3.273, 2.773, 18.3]]}}], "notes_on_the_results": {"notes": ["in its cell the two crystals have mixed, so the interface isn't abrupt: the barrier there is that of the mixed layer found, and not of the contact's own crystal and face, and the interface energy includes the heat of that reaction, as far as this thin cell and short search let it go", "the search could add or remove atoms at the chemical potentials given, as if from a reservoir, and the interface energy includes what that gained; had the two crystals been their only source, with pure elements left over, the same cells would give 1.15 J/m², or less if those elements reacted in turn"]}, "run_times": ["structure search with the learned potential PET-MAD, 2 runs (75 to 158 atoms): 428 to 608 s each on 16 vCPUs (AMD EPYC, Intel Xeon).", "r²SCAN relaxation in our DFT code (75 atoms): 126 s on 16 vCPUs (AMD EPYC).", "r²SCAN single point in our DFT code (75 atoms): 178 s on 16 vCPUs (AMD EPYC)."]}